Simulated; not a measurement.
{"formula": "Tm", "space_group": "R-3m", "property": "plasma frequency and Fermi velocity", "method": {"name": "r²SCAN", "program": "Our DFT code and BoltzTraP2 26.3.1", "known_error": "In our tests on 28 metals, its plasma frequencies missed the measured ones by 13% in the median and were mostly too high, most of all in the magnets Fe and FeSn, at 1.7 and 2.6 times the measured."}, "notes": ["BoltzTraP2 interpolated the bands from 256 irreducible k-points. The sums over the Fermi surface are at 300 K, without spin–orbit coupling. The plasma frequency is Drude's, unscreened. All electrons are taken to have one mean free path λ, which isn't calculated. Correlations that make electrons heavier are left out.", "These are the figures of the magnetic order that is given, and can change much with that order.", "The remaining notes are on the crystal's structure and ground state.", "A real form can lie above another if it is made at high pressure or temperature. DFT can also misrank two forms, as r²SCAN puts rutile above anatase, and hcp Co above bcc.", "Tm is calculated as trivalent, with its 4f electrons held in the core, so their moment and levels are left out. Its PAW file is pslibrary's, regenerated with an added f projector that was set by agreement with VASP.", "r²SCAN can give a metal moments that are too large, or that the real one lacks, and can choose the wrong order."], "values": {"plasma_frequency_eV": 2.98, "rms_fermi_velocity_1e5_m_per_s": 3.86, "resistivity_times_mean_free_path_1e-16_ohm_m2": 22.0, "lowest_plasma_frequency_eV": 1.63, "highest_plasma_frequency_eV": 3.46, "resistivity_times_mean_free_path_along_best_axis_1e-16_ohm_m2": 16.4, "resistivity_times_mean_free_path_along_worst_axis_1e-16_ohm_m2": 69.9}, "structure": {"cell": {"a": 3.521, "c": 25.39}, "sites": [["Tm", "3a", 0, 0, 0], ["Tm", "6c", 0, 0, 0.2222]], "relaxed_in": "r²SCAN", "starting_structure": "a calculated one from the Materials Project"}, "ground_state": {"method": "r²SCAN", "program": "our DFT code", "energy_above_hull_meV_per_atom": 6, "magnetic_order_without_4f_moments": "antiferromagnetic"}, "notes_on_the_results": {"notes": ["The plasma frequency is 3.46 eV in the ab plane and 1.63 along c, with a root mean square of 2.98. On their own k-mesh, these sums have 0.69 states per eV and atom at the Fermi level.", "The resistivity times λ is 16.4 × 10⁻¹⁶ Ω m² in the ab plane and 69.9 along c, with a harmonic mean of 22.0.", "The remaining notes are on the crystal's structure and ground state.", "The crystal lies 6 meV per atom above another structure of this formula, a measured one (COD 1540058) in space group P6_3/mmc."]}, "run_times": {"this_property": ["Our DFT code, r²SCAN single point with band energies, 3 runs (3 atoms, 2,700 k-points, spin-polarised): from 33 s (bands at 111 k-points) to 46 s (bands at 320 k-points) on 16 vCPUs (AMD EPYC), summing to 1.9 min.", "BoltzTraP2, band interpolation and Boltzmann transport, 2 runs (3 atoms): 5 s (6 bands, 111 irreducible k-points) and 5 s (8 bands, 256 irreducible k-points) on 4 vCPUs (AMD EPYC).", "Together these used 31 vCPU-minutes."]}}